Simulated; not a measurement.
{"formula": "KLiPtBr6", "space_group": "P312", "property": "electric field gradients and quadrupole couplings", "method": {"name": "r²SCAN+rVV10", "program": "dft", "known_error": "In our tests on 74 crystals, 83 quadrupole couplings of various elements lay typically 10% from the measured ones, and within 25% four times in five, though small ones can be far off."}, "notes": ["The gradients are for atoms at rest. Vzz is the tensor's principal value of largest size. A coupling is the size of eQVzz/h, for the isotope's tabulated quadrupole moment Q (Stone, IAEA, INDC(NDS)-0833, 2021).", "Spin–orbit coupling is left out, which can move the gradients at and beside Pt. In our tests it moved some heavy elements' by next to nothing, and Bi's in Bi₂Se₃ by over half.", "The remaining notes are on the crystal's structure and ground state.", "In our tests on compounds of Rh, Ir, Pd, Pt or Au with oxygen or a halogen, the gap in r²SCAN+rVV10 was typically 30 to 50% narrower than HSE06's, which may itself be too wide.", "With spin–orbit coupling a gap in r²SCAN+rVV10 is usually too narrow, so it needn't be nearer the real one than the gap without."], "values": {"sites": {"K": {"Vzz_1e21_V_per_m2": -1.23, "asymmetry": 0.0, "isotope": "39K", "quadrupole_coupling_size_MHz": 1.79, "highest_NQR_line_MHz": 0.893}, "Li": {"Vzz_1e21_V_per_m2": 0.025, "asymmetry": 0.0, "isotope": "7Li", "quadrupole_coupling_size_MHz": 0.024, "highest_NQR_line_MHz": 0.012}, "Pt": {"Vzz_1e21_V_per_m2": null}, "Br": {"Vzz_1e21_V_per_m2": 57.1, "asymmetry": 0.17, "Vzz_axis": "towards a neighbouring Pt", "isotope": "79Br", "quadrupole_coupling_size_MHz": 426, "highest_NQR_line_MHz": 214}}}, "structure": {"cell": {"a": 6.677, "c": 7.104}, "sites": [["K", "1a", 0, 0, 0], ["Li", "1d", "1/3", "2/3", 0.5], ["Pt", "1f", "2/3", "1/3", 0.5], ["Br", "6l", 0.3746, 0.0208, 0.7029]], "relaxed_in": "r²SCAN+rVV10", "starting_structure": "a calculated one from the Alexandria database"}, "ground_state": {"method": "r²SCAN+rVV10", "program": "dft", "energy_above_hull_meV_per_atom": 69, "magnetic_order": "none"}, "notes_on_the_results": {"notes": ["In 10²¹ V/m², Vzz comes out as +1.49 (asymmetry 0.00) at Pt. That isn't given as a value, since it's what is left of large parts that cancel, on which our codes have disagreed.", "By Löwdin's projections, Br's p orbital along the axis of Vzz holds 1.48 electrons, and the two across it 1.96 each on average. These counts move charge from anions to cations, so they compare only between sites with like neighbours, and to about 0.03 electron. In our tests such counts followed large changes of a gradient, but not always those of about 10%."]}, "run_times": {"this_property": ["r²SCAN+rVV10 single point with electric field gradients (9 atoms, 150 k-points): 22 s on 4 vCPUs (Intel Xeon).", "r²SCAN+rVV10 single point (9 atoms, 150 k-points): 39 s on 4 vCPUs (Intel Xeon).", "Together these used 4.1 vCPU-minutes."]}}